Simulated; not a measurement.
{"formula": "SrS", "space_group": "Fm-3m", "property": "relaxed structure and ground state", "method": {"name": "r²SCAN", "program": "VASP 6.6.1", "in_general": "The crystal is relaxed with density functional theory in VASP, a plane-wave PAW code, using r²SCAN, a meta-GGA functional, with spin. DFT starts from a learned potential's guess (PET-MAD or PET-OMat) where that lies near the starting structure, and from the starting structure too where the guess goes far. A few collinear magnetic orders are tried wherever a moment survives, and the relaxation keeps the starting symmetry unless such an order lowers it. All this is at 0 K, for perfectly ordered crystals, without zero-point energy, spin–orbit coupling, a Hubbard U or long-range dispersion forces. VASP gives the energies, forces and stresses, and our own optimiser moves the atoms and the cell, with the stress corrected for the finite cutoff."}, "structure": {"cell": {"a": 6.042}, "sites": [["Sr", "4a", 0, 0, 0], ["S", "4b", 0.5, 0.5, 0.5]], "relaxed_in": "r²SCAN", "starting_structure": "a measured one from the Crystallography Open Database", "before_relaxation": {"space_group": "Fm-3m", "cell": {"a": 6.019}, "sites": [["Sr", "4a", 0, 0, 0], ["S", "4b", 0.5, 0.5, 0.5]]}}, "values": {"volume_Å3_per_atom": 27.57, "density_g_per_cm3": 3.6, "formation_energy_eV_per_atom": -2.468, "cohesive_energy_eV_per_atom": 4.83, "band_gap_eV": 2.93, "least_direct_gap_eV": 3.4, "magnetic_order": "none"}, "measured": ["Measured at an unlisted temperature: a = 6.019 Å (Rutt et al., Chemical Communications, 2006; COD 7101265). The relaxed volume is 1.1% larger."], "notes_on_the_results": {"notes": ["Relaxed SrS: space group Fm-3m, 2 atoms in the primitive cell, 27.57 Å³ per atom, 3.60 g/cm³", "Neighbours: Sr has 6 S at 3.02 Å [SrS₆ octahedron]. S has 6 Sr at 3.02 Å.", "Formation energy: −2.468 eV per atom, from fcc Sr (space group Fm-3m, ferromagnetic in r²SCAN, unlike the real metal; the moments lower it by about 8 meV per atom) and orthorhombic S₈ (space group Fddd).", "Cohesive energy: 4.83 eV per atom, from free atoms. The elements' own are Sr 1.79, S 2.93.", "Magnetism: no moments survive from a start with parallel spins.", "Band gap (r²SCAN): 2.93 eV, indirect, from Γ to X. The least direct gap is 3.40 eV, at X."]}, "run_times": {"this_calculation": ["VASP, r²SCAN single point, 2 runs (2 atoms): 18 s (7×7×7 k-mesh) and 21 s (5×5×5 k-mesh, spin-polarised, light settings) on 4 vCPUs (AMD EPYC).", "The learned potential PET-OMat, finite-difference Hessian to precondition DFT's relaxation (2 atoms): 7 s on 4 vCPUs (AMD EPYC).", "VASP, r²SCAN relaxation (2 atoms, 5×5×5 k-mesh, 3 steps): 39 s on 4 vCPUs (AMD EPYC).", "VASP, r²SCAN single point with band energies (2 atoms, 6×6×6 k-mesh, bands at 52 k-points): 32 s on 4 vCPUs (AMD EPYC).", "Together these used 7.8 vCPU-minutes."]}}